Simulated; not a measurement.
{"formula": "Ca3Pd2Ag4", "space_group": "C2/m", "property": "orbital make-up of the electronic states", "method": {"name": "r²SCAN, with Löwdin's projections of the states", "program": "our DFT code", "known_error": "In our tests on 61 crystals, our DFT code and VASP agreed within 0.05 eV on a centre and 1 point on a share nine times in ten, but another choice of orbitals often changes a share by 10 to 60% of itself, and typically moves a centre by 0.1 eV, or by 0.3 for an early metal's d and 0.7 for a metal's p."}, "notes": ["Our DFT code projects the states on free atoms' orbitals, made orthogonal by Löwdin's method, and our own script averages over energy, so counts and shares are approximate.", "A shell's centre is the mean energy of the middle 80% of its filled states, over all its element's atoms, and its marks are the means around their 10% and 90% points. Its count includes its share of the bonds, so a formally empty shell has one too.", "Energies are from the Fermi level, and states are counted down to −12 eV. A shell may have gaps between its marks, so its centre is a mean and needn't be a level. Weight in a distant band can pull a mark far out, and the centre too.", "Densities of states are of both spins, and are converged to about 5%, except beside narrow peaks and in dips. Those at the Fermi level are averaged over about 0.1 eV, so beside a steep edge they take in its tail.", "The empty d shell of Ca is projected on for the shares, and not for the counts.", "The d shell of Ca is wide enough to take in part of the neighbours' states, so its weight at the Fermi level can be too high."], "caution": "Some of these results are doubtful; see the notes after them.", "structure": {"cell": {"a": 10.224, "b": 4.74, "c": 8.601, "beta": 107.35}, "sites": [["Ca", "2a", 0, 0, 0], ["Ca", "4i", 0.3922, 0, 0.6281], ["Pd", "4i", 0.2673, 0, 0.2522], ["Ag", "4i", 0.0993, 0, 0.6417], ["Ag", "4i", 0.2974, 0, 0.9423]], "relaxed_in": "r²SCAN", "starting_structure": "a calculated one from the Alexandria database"}, "values": {"filled_shells": {"Pd 4d": {"electrons_per_atom": 9.7, "centre_eV": -2.49, "lower_mark_eV": -4.1, "upper_mark_eV": -1.9}, "Ag 4d": {"electrons_per_atom": 9.9, "centre_eV": -5.0, "lower_mark_eV": -5.8, "upper_mark_eV": -3.8}}, "states_at_the_fermi_level_per_eV_per_atom": 0.34, "mean_states_per_eV_per_atom_in_ranges_from_the_fermi_level": {"−1.5 to 0 eV": 0.34, "−0.3 to 0 eV": 0.33, "0 to 0.3 eV": 0.37, "0 to 1.5 eV": 0.48}, "shares_at_the_fermi_level_percent": {"Ca 3d": 32, "Pd 4d": 9, "Ag 4d": 4, "the rest": 55}, "states_at_the_fermi_level_per_eV_per_atom_of_its_element": {"Ca 3d": 0.33, "Pd 4d": 0.14, "Ag 4d": 0.033}}, "ground_state": {"method": "r²SCAN", "program": "our DFT code", "energy_above_hull_meV_per_atom": 79, "magnetic_order": "none"}, "notes_on_the_results": {"notes": ["Within 1.5 eV of the Fermi level the density of states, per eV and atom and averaged over about 0.1 eV, is highest (0.62) at the upper end of that range. Within 1.5 eV of the Fermi level it is lowest (0.28) at −0.95 eV.", "The rest of the states lies in shells that aren't named, such as most elements' outer s, or in no orbital, as between the atoms. At the Fermi level it is so large that the named shells are a poor description. Most metals' empty p shells aren't projected on, so their neighbours' counts and shares take in part of that weight."]}, "run_times": {"this_property": ["Our DFT code, r²SCAN single point with density of states, 2 runs (9 atoms, 320 k-points, 2,048-point k-mesh for the density of states): 68 to 70 s each on 16 vCPUs (Intel Xeon).", "Of these, the runs added for the analysis of the shells (methods run: r²SCAN) used 18 vCPU-minutes.", "Of these, the runs added for the analysis of the Fermi level (methods run: r²SCAN) used 19 vCPU-minutes.", "A calculation may also rest on runs that weren't added for it."]}}